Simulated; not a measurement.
{"material": "amorphous SiO₂/largely crystalline HfO₂ with an oxide layer of 75% Pa and 25% Eu", "family": "dipole layers between amorphous silica and largely crystalline hafnia", "design": {"dopant": "Pa", "codopant": "Eu", "share": 25}, "added_cations_1e14_per_cm2": {"Eu": 1.81, "Pa": 5.44}, "method": "Learned potentials made this structure. NEP89 quenched the two films, and PET-MAD relaxed them, and then, with every mass set to 25 u, melted the middle of the stack at 5000 K, held it at 3200 K for 4.5 ps, cooled it to 1400 K in 9 ps and then to 100 K, and relaxed it. r²SCAN in VASP at 420 eV (PAW, Γ point, dipole correction) then relaxed it for up to 12 steps, towards 0.12 eV/Å. Atoms tagged 0 stayed where the potentials put them, and those tagged 2 moved as one body. A threshold shift is the vacuum step of a blank, which is the same stack with a layer of HfO₂, less this stack's. The learned potential is poor for open 4f shells, so it melted Y in place of Eu, and only the DFT relaxation tells the two apart. There Eu is trivalent, with its 4f electrons held in the core, so their levels are left out of the gap. Our DFT code has no PAW file of Eu, Gd or Yb with 4f in the core, so VASP calculated these cells. The undoped ones are our DFT code's.", "check_against_measurements": "This method missed its check: for six elements, differences between mean shifts were 0.32 V off, where 0.25 was allowed and predicting no change gives 0.44. That supports a large change's direction, and not its size. The other quantities are unchecked. No measured shift was compared for Eu. No measured shift was compared for Pa.", "limits": "There is no silicon channel, gate metal or fixed charge, and the layer was put at the interface by hand. The potentials have no explicit long-range electrostatics. PET-MAD's energies favour large dipoles more than r²SCAN's do, so it probably exaggerates differences between layers. The slab's free faces can set its gap. The melt's height is fixed by an assumed volume for each oxide, which the added thickness mostly repeats.", "note": "This is one small glass. Its step scatters from glass to glass by 0.6 to 1.2 V, depending on the layer, so only the mean of many is a prediction. A state's shares are of its weight inside VASP's PAW spheres, and another division would give other shares.", "zero_of_the_shifts": "The blank only adds HfO₂ to HfO₂, which should shift nothing, yet its vacuum step lies 0.26 ± 0.05 V from that of the stack with no layer, for an unknown cause. So the zero of these shifts is unsure by about that much, and those from the blank were mostly more negative than the measured ones.", "threshold_shift_of_all_cells_V": {"mean": -0.34, "standard_error": 0.055, "cells": 128, "mean_from_the_stack_with_no_layer": -0.075}, "r2SCAN": {"vacuum_step_hafnia_less_silica_eV": -0.157, "slab_gap_eV": 2.229, "highest_filled_state_shares": {"O": 0.89, "Si": 0.0, "Hf": 0.06, "Pa": 0.04, "Eu": 0.01}, "lowest_empty_state_shares": {"O": 0.03, "Si": 0.0, "Hf": 0.0, "Pa": 0.97, "Eu": 0.0}, "threshold_shift_V": -0.297, "largest_force_left_eV_per_angstrom": 0.143, "dopants": {"Eu": {"effective_coordination_number": 5.45, "oxygen_bond_angstrom": 2.286, "share_of_its_oxygens_on_Si": 0.42, "share_of_its_oxygens_on_Hf": 0.75}, "Pa": {"effective_coordination_number": 5.34, "oxygen_bond_angstrom": 2.185, "share_of_its_oxygens_on_Si": 0.37, "share_of_its_oxygens_on_Hf": 0.52}}, "Si_O_Si_bridges": 41, "oxygens_on_one_Si": 14, "O_O_bonds": 0}, "structure_from_the_learned_potentials": {"cell_angstrom": [10.5, 10.5, 30.0], "elements": "O O Si Si Si O O O Si O O Si O O Si O Si O Si Si O O O O O Si O Si O O O O Si O Si Si O O Si O O O O Si O O O O O O Si O O Si O O O O O O Si O Si O Si Si O O O Si Si O O O O O O O Hf O O Hf O Hf O Hf Hf O Hf O Hf Hf O O Hf O O O Hf O O O O O O Hf O O Hf O O Hf O O Hf O Hf O Hf O Hf Hf Hf O Hf O Hf O O O Hf O O O O O O O O O Hf O O Hf O O Pa O O O O O O O O O Pa Pa Eu Pa O Pa O O O Pa O O Eu O", "tags": "11100011100110011011101000011110000000100010011110101111001111101011100022111121112122111221121122212221122111211111211112212211121212112211111211111111111111111111111111", "positions_angstrom": [[5.359, 9.338, 10.98], [9.062, 0.613, 10.926], [0.79, 6.097, 11.123], [5.177, 0.056, 6.967], [10.236, 8.836, 7.353], [8.065, 0.122, 8.666], [3.495, 0.391, 10.269], [3.558, 3.028, 12.282], [8.533, 1.106, 12.404], [1.141, 4.42, 7.746], [4.697, 5.555, 5.786], [0.123, 1.889, 14.246], [6.258, 0.56, 16.025], [2.021, 5.082, 5.382], [1.091, 3.98, 6.18], [1.701, 7.067, 12.035], [4.957, 9.293, 12.567], [6.965, 6.523, 6.93], [8.956, 9.907, 9.831], [4.623, 4.112, 9.336], [1.09, 6.275, 9.546], [5.476, 10.496, 8.53], [7.98, 6.702, 9.297], [4.266, 1.364, 6.568], [8.49, 2.088, 6.937], [3.159, 6.142, 5.912], [2.283, 10.496, 5.596], [5.102, 0.155, 10.088], [9.88, 0.862, 13.282], [1.724, 2.316, 10.535], [5.571, 4.349, 10.632], [9.384, 10.019, 6.557], [2.674, 8.983, 6.11], [4.204, 9.258, 6.687], [2.622, 1.268, 6.58], [8.585, 3.684, 6.593], [8.774, 4.814, 7.774], [2.877, 6.382, 7.499], [2.795, 1.622, 9.516], [6.706, 0.15, 6.36], [2.934, 7.616, 5.228], [1.292, 8.655, 6.941], [8.667, 8.058, 14.964], [8.154, 0.487, 7.088], [1.854, 2.555, 6.001], [8.356, 8.704, 10.77], [3.228, 4.906, 9.531], [4.824, 6.818, 19.296], [4.042, 2.617, 9.109], [9.471, 7.399, 7.16], [3.905, 9.497, 16.58], [7.084, 4.106, 6.002], [7.128, 6.365, 11.681], [1.992, 3.152, 11.921], [5.866, 1.409, 10.809], [6.118, 8.428, 13.261], [10.009, 3.853, 5.747], [5.543, 4.683, 8.15], [3.532, 8.589, 12.861], [9.735, 6.476, 11.276], [8.308, 7.082, 10.81], [7.908, 2.655, 12.492], [3.205, 7.038, 12.677], [2.164, 1.002, 8.14], [5.74, 5.509, 11.778], [2.068, 5.464, 8.562], [1.295, 4.637, 11.696], [0.932, 1.211, 15.434], [7.304, 0.371, 13.155], [8.352, 6.4, 7.792], [6.032, 5.204, 6.676], [10.206, 9.215, 8.933], [9.617, 3.228, 23.127], [2.112, 10.089, 22.509], [10.475, 1.794, 21.32], [3.245, 5.628, 17.022], [1.036, 3.826, 16.314], [10.395, 5.08, 21.043], [3.554, 8.489, 22.957], [2.683, 8.504, 17.097], [5.407, 3.716, 19.904], [0.79, 10.479, 20.773], [10.196, 8.572, 24.772], [6.076, 3.53, 21.743], [2.142, 1.494, 24.433], [3.323, 1.452, 22.771], [3.437, 8.311, 19.132], [5.324, 5.642, 21.874], [2.542, 2.323, 16.716], [4.371, 3.271, 22.923], [8.929, 1.31, 22.923], [8.771, 4.87, 19.48], [5.457, 4.37, 17.426], [7.053, 4.645, 23.668], [6.123, 10.38, 21.85], [2.493, 1.623, 20.76], [10.008, 6.922, 22.886], [7.455, 7.636, 24.698], [6.179, 6.509, 23.747], [0.942, 1.598, 17.895], [10.122, 10.064, 22.632], [1.747, 3.444, 22.634], [2.223, 8.54, 24.587], [7.2, 1.813, 22.057], [0.201, 8.531, 20.574], [0.868, 6.815, 24.347], [1.966, 6.704, 22.648], [4.937, 1.476, 21.241], [6.305, 7.24, 20.68], [2.766, 4.847, 20.876], [2.135, 4.92, 24.656], [4.136, 0.764, 19.518], [9.624, 0.227, 19.565], [4.635, 9.691, 18.032], [9.133, 7.1, 16.708], [3.532, 3.402, 15.303], [8.962, 5.132, 22.888], [8.127, 3.331, 18.238], [1.288, 3.351, 20.525], [2.078, 6.673, 19.065], [1.066, 6.856, 20.818], [3.266, 5.065, 22.948], [0.754, 3.277, 24.328], [1.125, 2.82, 13.305], [8.625, 8.432, 23.293], [10.138, 1.312, 24.615], [9.851, 2.65, 17.183], [7.932, 4.304, 21.208], [9.997, 6.3, 18.509], [7.622, 10.226, 23.291], [4.118, 4.895, 19.005], [10.158, 5.103, 24.668], [6.461, 6.144, 15.225], [5.639, 8.28, 22.51], [7.698, 6.84, 22.25], [2.908, 8.011, 21.068], [4.184, 6.656, 24.009], [4.55, 10.413, 23.195], [2.459, 3.746, 18.609], [7.539, 6.422, 19.411], [1.188, 5.407, 17.714], [0.024, 3.844, 18.821], [7.342, 9.091, 20.627], [0.93, 10.162, 24.221], [5.859, 4.585, 13.112], [9.652, 5.342, 13.658], [8.148, 9.837, 18.595], [3.091, 6.121, 14.012], [4.206, 1.966, 17.876], [4.402, 6.411, 11.756], [4.836, 8.732, 15.538], [0.546, 6.489, 16.077], [6.442, 0.92, 19.008], [8.705, 5.09, 16.332], [4.73, 0.324, 13.146], [8.648, 1.013, 17.108], [5.621, 2.174, 12.77], [8.008, 4.536, 14.398], [1.052, 10.039, 17.103], [4.719, 5.165, 15.527], [2.244, 10.101, 19.244], [6.402, 2.236, 17.321], [7.357, 8.402, 17.199], [9.846, 8.85, 17.516], [9.502, 2.823, 15.009], [6.936, 9.2, 15.061], [4.75, 9.54, 20.438], [3.096, 0.352, 16.196], [1.124, 5.111, 14.476], [6.47, 3.229, 15.193]]}, "structure_after_r2SCAN": {"cell_angstrom": [10.5, 10.5, 30.0], "elements": "O O Si Si Si O O O Si O O Si O O Si O Si O Si Si O O O O O Si O Si O O O O Si O Si Si O O Si O O O O Si O O O O O O Si O O Si O O O O O O Si O Si O Si Si O O O Si Si O O O O O O O Hf O O Hf O Hf O Hf Hf O Hf O Hf Hf O O Hf O O O Hf O O O O O O Hf O O Hf O O Hf O O Hf O Hf O Hf O Hf Hf Hf O Hf O Hf O O O Hf O O O O O O O O O Hf O O Hf O O Pa O O O O O O O O O Pa Pa Eu Pa O Pa O O O Pa O O Eu O", "tags": "11100011100110011011101000011110000000100010011110101111001111101011100022111121112122111221121122212221122111211111211112212211121212112211111211111111111111111111111111", "positions_angstrom": [[5.461, 9.346, 10.961], [9.157, 0.617, 10.931], [0.883, 6.07, 11.173], [5.177, 0.056, 6.967], [10.236, 8.836, 7.353], [8.065, 0.122, 8.666], [3.534, 0.355, 10.266], [3.697, 3.013, 12.184], [8.668, 1.196, 12.392], [1.141, 4.42, 7.746], [4.697, 5.555, 5.786], [0.325, 1.912, 14.326], [6.867, 0.696, 16.018], [2.021, 5.082, 5.382], [1.091, 3.98, 6.18], [1.877, 6.99, 12.066], [5.146, 9.311, 12.567], [6.965, 6.523, 6.93], [8.979, 9.92, 9.835], [4.641, 4.082, 9.329], [1.143, 6.271, 9.584], [5.476, 10.496, 8.53], [8.013, 6.716, 9.3], [4.266, 1.364, 6.568], [8.49, 2.088, 6.937], [3.159, 6.142, 5.912], [2.283, 10.496, 5.596], [5.147, 0.164, 10.096], [9.981, 0.985, 13.33], [1.764, 2.261, 10.536], [5.641, 4.302, 10.593], [9.384, 10.019, 6.557], [2.674, 8.983, 6.11], [4.204, 9.258, 6.687], [2.622, 1.268, 6.58], [8.585, 3.684, 6.593], [8.774, 4.814, 7.774], [2.877, 6.382, 7.499], [2.832, 1.584, 9.511], [6.706, 0.15, 6.36], [2.934, 7.616, 5.228], [1.292, 8.655, 6.941], [9.081, 8.164, 14.818], [8.154, 0.487, 7.088], [1.854, 2.555, 6.001], [8.392, 8.714, 10.78], [3.239, 4.865, 9.506], [5.463, 6.895, 19.267], [4.073, 2.582, 9.091], [9.471, 7.399, 7.16], [4.358, 9.673, 16.59], [7.084, 4.106, 6.002], [7.28, 6.269, 11.682], [2.112, 3.102, 11.893], [5.896, 1.421, 10.84], [6.387, 8.523, 13.206], [10.009, 3.853, 5.747], [5.543, 4.683, 8.15], [3.735, 8.569, 12.861], [9.84, 6.528, 11.255], [8.398, 7.091, 10.804], [8.057, 2.739, 12.426], [3.41, 7.022, 12.634], [2.164, 1.002, 8.14], [5.856, 5.462, 11.722], [2.068, 5.464, 8.562], [1.391, 4.576, 11.676], [1.002, 1.233, 15.602], [7.434, 0.474, 13.153], [8.352, 6.4, 7.792], [6.032, 5.204, 6.676], [10.206, 9.215, 8.933], [10.321, 3.324, 23.11], [2.815, 10.184, 22.492], [11.099, 1.859, 21.252], [3.725, 5.758, 16.936], [1.577, 3.883, 16.368], [11.074, 5.191, 21.012], [4.258, 8.585, 22.94], [3.212, 8.626, 17.142], [6.081, 3.842, 19.912], [1.452, 10.552, 20.785], [10.9, 8.668, 24.755], [6.785, 3.625, 21.744], [2.846, 1.589, 24.416], [4.027, 1.548, 22.754], [4.081, 8.383, 19.128], [6.019, 5.75, 21.865], [3.184, 2.485, 16.868], [5.075, 3.366, 22.906], [9.632, 1.405, 22.906], [9.394, 4.97, 19.457], [5.908, 4.432, 17.361], [7.756, 4.74, 23.651], [6.822, 10.474, 21.862], [3.182, 1.754, 20.762], [10.712, 7.018, 22.869], [8.158, 7.731, 24.681], [6.883, 6.604, 23.73], [1.633, 1.771, 17.989], [10.826, 10.159, 22.615], [2.45, 3.54, 22.617], [2.927, 8.636, 24.57], [7.887, 1.907, 22.068], [0.946, 8.598, 20.632], [1.572, 6.911, 24.33], [2.669, 6.8, 22.631], [5.633, 1.547, 21.23], [6.928, 7.355, 20.689], [3.437, 4.962, 20.856], [2.838, 5.015, 24.639], [4.823, 0.821, 19.533], [10.485, 0.121, 19.335], [5.193, 9.812, 17.988], [9.648, 7.198, 16.544], [4.027, 3.379, 15.235], [9.666, 5.228, 22.871], [8.753, 3.552, 18.095], [1.949, 3.436, 20.516], [2.652, 6.782, 19.043], [1.773, 6.915, 20.861], [3.969, 5.161, 22.931], [1.458, 3.373, 24.311], [1.389, 2.715, 13.333], [9.328, 8.527, 23.276], [10.842, 1.408, 24.598], [10.501, 2.699, 17.218], [8.622, 4.379, 21.202], [10.483, 6.321, 18.316], [8.325, 10.321, 23.274], [4.768, 4.983, 19.033], [10.862, 5.198, 24.651], [6.753, 6.275, 14.924], [6.342, 8.376, 22.493], [8.387, 6.951, 22.234], [3.658, 8.063, 21.06], [4.888, 6.751, 23.992], [5.254, 10.508, 23.178], [3.094, 3.881, 18.597], [8.168, 6.526, 19.46], [1.756, 5.539, 17.681], [0.64, 3.927, 18.846], [8.051, 9.23, 20.594], [1.634, 10.258, 24.204], [5.95, 4.541, 13.064], [10.032, 5.416, 13.519], [8.695, 9.939, 18.551], [3.44, 6.094, 13.961], [4.86, 2.056, 17.924], [4.569, 6.429, 11.644], [5.236, 8.984, 15.455], [1.037, 6.535, 16.007], [7.089, 1.015, 18.957], [8.935, 5.377, 16.072], [4.877, 0.349, 13.124], [9.176, 1.151, 17.225], [5.736, 2.204, 12.794], [8.336, 4.692, 14.227], [1.522, 10.141, 17.338], [5.107, 5.224, 15.458], [2.951, 10.179, 19.345], [7.02, 2.379, 17.261], [7.844, 8.505, 17.064], [10.28, 8.9, 17.429], [9.888, 3.057, 15.051], [7.32, 9.213, 14.993], [5.491, 9.59, 20.391], [3.528, 0.533, 16.252], [1.47, 5.051, 14.428], [6.888, 3.388, 15.14]]}, "run_times": ["melt and quench of 2 cells with the learned potential PET-MAD, 64 runs (170 atoms): 2,748 to 5,863 s each on 4 vCPUs (AMD EPYC, Intel Xeon).", "r²SCAN relaxation in VASP, 128 runs (170 atoms): 1,240 to 6,112 s each on 16 vCPUs (AMD EPYC, Intel Xeon).", "HSE06 single point in VASP, 4 runs (170 atoms): 1,778 to 3,280 s each on 16 vCPUs (AMD EPYC)."]}